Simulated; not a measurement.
{"formula": "Sr6ZrO8", "space_group": "Fm-3m", "property": "point defect", "of": {"defect": "Cl on O's site", "site": ["O", "24e", 0.211, 0, 0]}, "method": {"name": "HSE06 supercell at one k-point, with the atoms held where r²SCAN left them after a search in PBEsol, and corrected for its size", "program": "VASP 6.6.1, with our DFT code for the band gap and the permittivities, and pydefect 0.10.1 for the correction", "known_error": "Twenty donors' levels were 0.13 eV from measured ones on average, but the eight deeper than 0.1 eV were 0.3 off and the worst 1.2."}, "notes": ["Only the nearest neighbours are listed, so longer bonds may be left out.", "The remaining notes are on the crystal's structure and ground state.", "The gap in r²SCAN is typically 20 to 30% too narrow, by our tests."], "caution": "Some of these results are doubtful; see the notes after them.", "structure": {"cell": {"a": 10.145}, "sites": [["Sr", "24d", 0, 0.25, 0.25], ["Zr", "4a", 0, 0, 0], ["O", "8c", 0.25, 0.25, 0.25], ["O", "24e", 0.211, 0, 0]], "relaxed_in": "r²SCAN", "starting_structure": "a calculated one from the Alexandria database"}, "values": {"host_band_gap_eV": 5.3, "stable_charges": [1, 0], "further_charges_may_be_stable": true, "transition_levels": [{"charges": "+1/0", "above_valence_band_eV": null, "below_conduction_band_eV": null}]}, "ground_state": {"method": "r²SCAN", "program": "our DFT code", "energy_above_hull_meV_per_atom": 19, "magnetic_order": "none"}, "notes_on_the_results": {"notes": ["Charges from +1 to −1 were calculated, in a supercell of 60 atoms whose images lie 10.1 Å apart. There, at one mean-value k-point, away from Γ, VASP relaxed eleven defect structures with PBEsol, and then, with r²SCAN, the best at each charge that the defect held. A relaxation stops, often at its first step in the second functional, once it is predicted to gain under 4 meV more in the first or 8 meV in the second, and that gain is counted. One that runs out of steps may have up to 50 meV left. The size correction (after Kumagai and Oba) uses a static permittivity of 13.7. Of two sites it is on the one that is lowest at a charge of +1, by 1.26 eV in PBEsol. Its other charges were started only there, and on another site its levels may differ.", "VASP then ran HSE06 on two of the defect's structures and on the perfect cell, with the atoms held. Those are the states that were stable in r²SCAN or might become so, and the hybrid hasn't tested any other charge. The valence-band top is the perfect cell's highest level, moved by r²SCAN's step from its k-point to the true top, and the gap of 5.3 eV is HSE06's by our DFT code.", "As the Fermi level rises through the gap, the defect's charge goes from +1 to 0. (+1/0) isn't settled: at a charge of 0, the study in r²SCAN, with self-interaction taken out, traps its electron, and the hybrid binds it less than that study does, and by under 0.6 eV if at all, on a structure from that study. It isn't known whether the defect can turn negative.", "Counting from the valence-band top, the study from r²SCAN's energies, in the same gap, has (+1/0) at 4.79 eV. That study's energy at a charge of 0 isn't plain r²SCAN's, whose self-interaction tends to spread a carrier. The trapped electron's energy is taken from its orbital, as calculated in the same structure without that carrier.", "At a charge of +1, it has 4 Sr at 2.83 Å, where O had 1 Zr at 2.14 Å and 4 Sr at 2.57 Å (of which 1 Zr is now 3.49 Å away), and lies 1.1 Å off the site.", "With self-interaction taken out, the study in r²SCAN traps an electron 0.51 eV from the conduction-band bottom, at a charge of 0. Methods can differ by half an eV or more on such a carrier, even on one structure.", "At a charge of −1 the extra electrons spread widely from each of the search's usual starting structures that settled in PBEsol, whose conduction band lies too low. So four distorted starting structures were relaxed again at a k-point where that band lies 0.43 eV higher. None gave a settled structure with those electrons localised in the gap. A DX centre isn't ruled out.", "These further numbers aren't settled. A state at a charge of 0 isn't counted, since a carrier is bound less than in r²SCAN with its self-interaction taken out. If it is counted, then by HSE06's own states, at +1 and 0, (+1/0) lies 0.16 eV inside the conduction band.", "No starting structure put a second electron into the first one's distortion, so a state with two may lie lower than any here, which would deepen its level or add one.", "HSE06 often makes so wide a gap too narrow, by a few tenths of an eV or, in the widest, by over 2 eV, so levels may lie further from one edge or both than is given, and one just inside the true gap may be missed."]}, "run_times": {"this_property": ["Our DFT code, r²SCAN single point (15 atoms, 4×4×4 k-mesh): 7 s on 4 vCPUs (Intel Xeon 6975P-C).", "Our DFT code, HSE06 single point with band energies (15 atoms, 3×3×3 k-mesh, bands at 1 k-point): 19 s on 16 vCPUs (AMD EPYC).", "Our DFT code, r²SCAN single point with band energies (15 atoms, 4×4×4 k-mesh, bands at 4 k-points): 6 s on 4 vCPUs (Intel Xeon).", "Our DFT code, r²SCAN DFPT Γ-point phonons, permittivity and Born charges with their ground state (15 atoms, 4×4×4 k-mesh, further k-points of its own for the field's response): 73 s on 4 vCPUs (AMD EPYC 9R45).", "pydefect, finite-size charge corrections, 14 runs: 2 to 3 s each on 4 vCPUs, summing to 31 s.", "Its runs, timed or not, include those on the perfect crystal, and the semilocal search for the defect's structures."]}}